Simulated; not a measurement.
{"formula": "Sr2CuGaO3S", "space_group": "P4/nmm", "property": "shifts of the vibrations at Γ with pressure", "method": {"name": "harmonic modes at Γ, from force constants by perturbation theory in r²SCAN, in cells with 2% less and more volume, with the shape and atoms relaxed", "program": "The DFT code, with our own scripts for the modes and their slopes", "known_error": "In our tests on 14 insulators without moments, half of 62 measured slopes, all under 10 cm⁻¹ per GPa, were met within 0.4, and nine in ten within 1.1."}, "notes": ["A Grüneisen parameter is −d ln ν/d ln V, and a slope is that times the frequency over the bulk modulus, both at zero pressure and 0 K.", "In our tests, two codes' Grüneisen parameters differed by up to 0.15 for lines above 170 cm⁻¹, and mostly by up to 0.4 for those from 90 to 150, and none under 90 was compared. For a line near 90 cm⁻¹ that pressure softens fast, they were −5.9 and −4.4.", "Polar modes are taken at their transverse frequencies.", "The remaining notes are on the crystal's structure and ground state.", "r²SCAN puts Cu's and Ag's filled d levels too high, so such a compound's gap is typically 0.8 to 1.5 eV too narrow, and can close."], "structure": {"origin_choice": 2, "cell": {"a": 3.858, "c": 15.749}, "sites": [["Sr", "2c", 0.25, 0.25, 0.1843], ["Sr", "2c", 0.25, 0.25, 0.4133], ["Cu", "2a", 0.75, 0.25, 0], ["Ga", "2c", 0.25, 0.25, 0.6884], ["O", "2c", 0.25, 0.25, 0.5693], ["O", "4f", 0.75, 0.25, 0.2884], ["S", "2c", 0.25, 0.25, 0.9099]], "relaxed_in": "r²SCAN", "starting_structure": "a calculated one from the Materials Project"}, "values": {"highest_mode_slope_cm-1_per_GPa": 4.0, "highest_mode_gruneisen_parameter": 0.63, "least_gruneisen_parameter_of_modes_from_50_cm-1": 0.58, "modes": [{"frequency_cm-1": 59, "symmetry": "Eu", "allowed_in": "infrared", "gruneisen_parameter": 3.7, "slope_cm-1_per_GPa": 2.1, "kinetic_energy_and_motion": "Cu 68%, Sr 18%"}, {"frequency_cm-1": 60, "symmetry": "Eg", "allowed_in": "Raman", "gruneisen_parameter": 1.1, "slope_cm-1_per_GPa": 0.6, "kinetic_energy_and_motion": "Sr 54%, Ga 23%"}, {"frequency_cm-1": 89, "symmetry": "A2u", "allowed_in": "infrared", "gruneisen_parameter": 2.2, "slope_cm-1_per_GPa": 1.9, "kinetic_energy_and_motion": "Cu 56%, Sr 20%"}, {"frequency_cm-1": 92, "symmetry": "Eg", "allowed_in": "Raman", "gruneisen_parameter": 2.8, "slope_cm-1_per_GPa": 2.5, "kinetic_energy_and_motion": "Cu 74%"}, {"frequency_cm-1": 97, "symmetry": "B1g", "allowed_in": "Raman", "gruneisen_parameter": 3.9, "slope_cm-1_per_GPa": 3.7, "kinetic_energy_and_motion": "Cu 100%"}, {"frequency_cm-1": 106, "symmetry": "Eu", "allowed_in": "infrared", "gruneisen_parameter": 2.4, "slope_cm-1_per_GPa": 2.5, "kinetic_energy_and_motion": "Sr 83%"}, {"frequency_cm-1": 115, "symmetry": "A1g", "allowed_in": "Raman", "gruneisen_parameter": 2.0, "slope_cm-1_per_GPa": 2.2, "kinetic_energy_and_motion": "Sr 54%, Ga 28%, O 17%"}, {"frequency_cm-1": 117, "symmetry": "Eg", "allowed_in": "Raman", "gruneisen_parameter": 2.3, "slope_cm-1_per_GPa": 2.6, "kinetic_energy_and_motion": "Sr 91%"}, {"frequency_cm-1": 164, "symmetry": "Eu", "allowed_in": "infrared", "gruneisen_parameter": 1.9, "slope_cm-1_per_GPa": 3.1, "kinetic_energy_and_motion": "Ga 31%, Sr 28%, O 25%"}, {"frequency_cm-1": 169, "symmetry": "Eg", "allowed_in": "Raman", "gruneisen_parameter": 1.7, "slope_cm-1_per_GPa": 2.8, "kinetic_energy_and_motion": "Ga 40%, Sr 37%, O 22%"}, {"frequency_cm-1": 170, "symmetry": "A2u", "allowed_in": "infrared", "gruneisen_parameter": 2.32, "slope_cm-1_per_GPa": 3.9, "kinetic_energy_and_motion": "Sr 45%, S 25%, Cu 21%"}, {"frequency_cm-1": 182, "symmetry": "Eu", "allowed_in": "infrared", "gruneisen_parameter": 3.53, "slope_cm-1_per_GPa": 6.3, "kinetic_energy_and_motion": "S 69%, Sr 22%"}, {"frequency_cm-1": 188, "symmetry": "A1g", "allowed_in": "Raman", "gruneisen_parameter": 0.93, "slope_cm-1_per_GPa": 1.7, "kinetic_energy_and_motion": "Sr 64%, Ga 33%"}, {"frequency_cm-1": 192, "symmetry": "A2u", "allowed_in": "infrared", "gruneisen_parameter": 1.88, "slope_cm-1_per_GPa": 3.5, "kinetic_energy_and_motion": "Sr 59%, Ga 26%"}, {"frequency_cm-1": 206, "symmetry": "A1g", "allowed_in": "Raman", "gruneisen_parameter": 1.5, "slope_cm-1_per_GPa": 3.0, "kinetic_energy_and_motion": "Sr 72%, Ga 20%"}, {"frequency_cm-1": 225, "symmetry": "A2u", "allowed_in": "infrared", "gruneisen_parameter": 1.49, "slope_cm-1_per_GPa": 3.3, "kinetic_energy_and_motion": "S 46%, Sr 28%, Ga 20%"}, {"frequency_cm-1": 230, "symmetry": "Eu", "allowed_in": "infrared", "gruneisen_parameter": 0.95, "slope_cm-1_per_GPa": 2.1, "kinetic_energy_and_motion": "O 74%, Ga 25%"}, {"frequency_cm-1": 242, "symmetry": "Eg", "allowed_in": "Raman", "gruneisen_parameter": 2.53, "slope_cm-1_per_GPa": 6.0, "kinetic_energy_and_motion": "S 84%"}, {"frequency_cm-1": 252, "symmetry": "Eg", "allowed_in": "Raman", "gruneisen_parameter": 0.89, "slope_cm-1_per_GPa": 2.2, "kinetic_energy_and_motion": "O 81%, Ga 17%"}, {"frequency_cm-1": 260, "symmetry": "B1g", "allowed_in": "Raman", "gruneisen_parameter": 1.29, "slope_cm-1_per_GPa": 3.3, "kinetic_energy_and_motion": "O 100%"}, {"frequency_cm-1": 260, "symmetry": "B2u", "allowed_in": "neither Raman nor infrared", "gruneisen_parameter": 1.28, "slope_cm-1_per_GPa": 3.3, "kinetic_energy_and_motion": "O 100%"}, {"frequency_cm-1": 287, "symmetry": "A1g", "allowed_in": "Raman", "gruneisen_parameter": 1.44, "slope_cm-1_per_GPa": 4.0, "kinetic_energy_and_motion": "S 94%"}, {"frequency_cm-1": 313, "symmetry": "Eu", "allowed_in": "infrared", "gruneisen_parameter": 1.83, "slope_cm-1_per_GPa": 5.6, "kinetic_energy_and_motion": "O 84%"}, {"frequency_cm-1": 313, "symmetry": "Eg", "allowed_in": "Raman", "gruneisen_parameter": 1.82, "slope_cm-1_per_GPa": 5.5, "kinetic_energy_and_motion": "O 85%"}, {"frequency_cm-1": 401, "symmetry": "A2u", "allowed_in": "infrared", "gruneisen_parameter": 0.58, "slope_cm-1_per_GPa": 2.3, "kinetic_energy_and_motion": "O 75%, Ga 20%"}, {"frequency_cm-1": 474, "symmetry": "A1g", "allowed_in": "Raman", "gruneisen_parameter": 0.84, "slope_cm-1_per_GPa": 3.9, "kinetic_energy_and_motion": "O 88%"}, {"frequency_cm-1": 561, "symmetry": "Eu", "allowed_in": "infrared", "gruneisen_parameter": 1.77, "slope_cm-1_per_GPa": 9.7, "kinetic_energy_and_motion": "O 96%; stretches Ga–O"}, {"frequency_cm-1": 562, "symmetry": "Eg", "allowed_in": "Raman", "gruneisen_parameter": 1.77, "slope_cm-1_per_GPa": 9.7, "kinetic_energy_and_motion": "O 96%; stretches Ga–O"}, {"frequency_cm-1": 633, "symmetry": "A2u", "allowed_in": "infrared", "gruneisen_parameter": 0.82, "slope_cm-1_per_GPa": 5.0, "kinetic_energy_and_motion": "O 92%; stretches Ga–O"}, {"frequency_cm-1": 641, "symmetry": "A1g", "allowed_in": "Raman", "gruneisen_parameter": 0.63, "slope_cm-1_per_GPa": 4.0, "kinetic_energy_and_motion": "O 88%; stretches Ga–O"}], "bulk_modulus_GPa": 103, "percent_change_of_axes_for_1_percent_of_volume": {"a": 0.27, "c": 0.46}}, "ground_state": {"method": "r²SCAN", "program": "dft", "energy_above_hull_meV_per_atom": 15, "magnetic_order": "none"}, "notes_on_the_results": {"notes": ["A separate calculation of its harmonic spectrum, by frozen waves, found no imaginary mode at its own wavevectors."]}, "run_times": {"this_property": ["r²SCAN relaxation in a fixed cell, 5 runs (16 atoms, 196 k-points): from 10 s (2 steps) to 15 s (4 steps) on 16 vCPUs (AMD EPYC), summing to 62 s.", "r²SCAN DFPT Γ-point phonons with their ground state, 4 runs (16 atoms): from 35 s (98 k-points) to 1.8 min (392 k-points) on 16 vCPUs (AMD EPYC), summing to 5.1 min.", "Together these used 99 vCPU-minutes."]}}